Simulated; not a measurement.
{"formula": "NaPb2CrCl8", "space_group": "P2/m", "property": "band gap", "method": {"name": "HSE06, without phonons or spin–orbit coupling, but for the values that name the coupling", "program": "dft", "known_error": "In our tests on 44 magnetic insulators of 3d metals, HSE06 missed the measured gap, mostly an edge of absorption, by 0.7 eV on average, and was usually too wide."}, "notes": ["Whether the gap is direct is judged in the zone of the magnetic cell, which is twice as large as the crystal's primitive cell and folds its bands.", "Excitations within a partly filled d shell can absorb light far below this gap.", "That is with the moments along c, and is only an estimate, since a magnet's band edges may be other states in the two methods.", "The remaining notes are on the crystal's structure and ground state.", "r²SCAN+U+rVV10 can choose the wrong magnetic order, or give one to a crystal that really has none."], "values": {"band_gap_eV": 2.98, "gap_type": "direct", "least_direct_gap_eV": 2.98, "band_gap_with_spin_orbit_eV": 2.93, "sizes_of_the_largest_moments_within_atomic_spheres_μB": {"Cr": 2.77}}, "structure": {"cell": {"a": 6.161, "b": 8.044, "c": 6.487, "beta": 91.02}, "sites": [["Na", "1a", 0, 0, 0], ["Pb", "2l", 0.5, 0.2594, 0.5], ["Cr", "1b", 0, 0.5, 0], ["Cl", "2m", 0.2583, 0, 0.657], ["Cl", "2n", 0.1975, 0.5, 0.6925], ["Cl", "4o", 0.2278, 0.2856, 0.1321]], "relaxed_in": "r²SCAN+U+rVV10 (U = 1 eV on Cr)", "starting_structure": "a calculated one from the Alexandria database"}, "ground_state": {"method": "r²SCAN+U+rVV10", "program": "dft", "energy_above_hull_meV_per_atom": 75, "band_gap_eV": 2.16, "band_gap_with_spin_orbit_eV": 2.11, "magnetic_order": "antiferromagnetic"}, "notes_on_the_results": {"notes": ["The gap with spin–orbit coupling is HSE06's, less the 0.05 eV that the coupling takes from the gap in r²SCAN+U+rVV10 on this structure."]}, "run_times": {"this_property": ["HSE06 single point with band energies (24 atoms, 18 k-points, bands at 6 k-points, spin-polarised): 67 s on 32 vCPUs (Intel Xeon)."]}}